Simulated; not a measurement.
{"formula": "Sr4Ta2O9", "space_group": "P2_1/c", "property": "refractive index and optical absorption", "method": {"name": "r²SCAN by independent particles, moved to HSE06's gap, without excitons, local fields, phonons or spin–orbit coupling", "program": "dft", "known_error": "In our tests on 54 crystals with direct gaps over 1.2 eV, it missed the refractive index measured below the gap by 3% on average, while Abbe numbers were about a quarter too high, and absorption near the edge was often only half the measured."}, "notes": ["The onsets share the error of HSE06's gap. In our tests on 35 oxides of early transition metals to which it gave over 4 eV, HSE06's gap was always wider than the measured one, mostly an edge of absorption, by 1.0 eV on average.", "The remaining notes are on the crystal's structure and ground state.", "In a wide-gap oxide of Ti, V, Nb, Ta, Mo or W, the gap in r²SCAN is typically 0 to 15% below the measured edge of absorption, by our tests."], "structure": {"cell": {"a": 10.125, "b": 5.775, "c": 17.774, "beta": 124.05}, "sites": [["Sr", "2a", 0, 0, 0], ["Sr", "2d", 0.5, 0, 0.5], ["Sr", "4e", 0.0483, 0.0167, 0.3962], ["Sr", "4e", 0.2746, 0.0016, 0.2657], ["Sr", "4e", 0.3896, 0.0132, 0.0789], ["Ta", "4e", 0.1711, 0.5072, 0.3337], ["Ta", "4e", 0.3352, 0.5102, 0.1671], ["O", "4e", 0.0349, 0.7127, 0.7512], ["O", "4e", 0.1132, 0.5963, 0.4155], ["O", "4e", 0.1781, 0.1693, 0.5642], ["O", "4e", 0.2034, 0.7167, 0.6276], ["O", "4e", 0.2342, 0.0666, 0.7402], ["O", "4e", 0.2653, 0.2257, 0.3993], ["O", "4e", 0.3634, 0.6817, 0.3962], ["O", "4e", 0.4382, 0.5988, 0.1082], ["O", "4e", 0.4818, 0.2253, 0.2241]], "relaxed_in": "r²SCAN", "starting_structure": "a calculated one from the Alexandria database"}, "values": {"refractive_index_at_long_wavelengths": 1.95, "electronic_permittivity": 3.79, "refractive_index_at_589_nm": 1.98, "refractive_index_at_589_nm_by_polarisation": {"nearly perpendicular to the ab plane": 1.96, "at 3° from a": 1.99, "along b": 2.0}, "birefringence_at_long_wavelengths": 0.033, "birefringence_at_589_nm": 0.035, "abbe_number": 38, "onset_of_direct_absorption_at_1_per_μm_eV": 5.55, "onset_above_band_gap_eV": 0.25, "onset_of_direct_absorption_at_10_per_μm_eV": 5.8, "direct_absorption_at_589_nm_per_μm": 0, "efficiency_of_an_ideal_solar_cell_0.5_μm_thick_by_direct_absorption_percent": 0.0}, "ground_state": {"method": "r²SCAN", "program": "dft", "energy_above_hull_meV_per_atom": 0, "magnetic_order": "none"}, "notes_on_the_results": {"notes": ["Every transition is moved up by 1.06 eV, which makes the least direct gap 5.30 eV, as in HSE06. That is also its band gap.", "The transition across r²SCAN's least direct gap, at Γ, is forbidden or nearly so: its Kane energy 2|p|²/m is under 0.01 eV. The first transition at that point whose mean Kane energy is 1 eV or more lies 0.65 eV higher.", "The polarisations' onsets lie close together: their spread, from where one reaches 1 per μm to where all do, is 0.04 eV.", "Up to 12 eV, the mean ε₂, smoothed by 0.1 eV, has peaks of 5.1 at 7.3 eV and 4.4 at 10.0 eV."]}, "run_times": {"this_property": ["HSE06 single point with band energies (60 atoms, 8 k-points, bands at 6 k-points): 54 s on 32 vCPUs (AMD EPYC).", "r²SCAN single point with independent-particle optics (60 atoms, 24 k-points, 12-point k-mesh for the optics, 542 bands, k·p interpolation between the k-points): 2.1 min on 16 vCPUs (AMD EPYC).", "r²SCAN single point with independent-particle optics (60 atoms, 24 k-points, 1 k-point for the optics, 224 empty bands): 56 s on 16 vCPUs (AMD EPYC).", "Together these used 78 vCPU-minutes."]}}